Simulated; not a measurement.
{"formula": "ZrNb3Mn8", "space_group": "Cm", "property": "Bader charges", "method": {"name": "r²SCAN, with Bader's analysis of the density", "program": "our DFT code", "known_error": "In our tests on over 100 crystals, our DFT code's and VASP's mean charges of an element differed by 0.01 e in the median, and by about 0.3 e at most, in perchlorates, where our DFT code's match a calculation with all the electrons."}, "notes": ["Sites are numbered by element in the order of the structure's list, and are given only where an element's atoms differ by 0.05 e or more.", "A Bader charge is not an oxidation state: in a salt it's usually smaller, and in an alloy it also counts how the atoms share the space.", "Our own script averages the atoms' charges, and gives any maximum of the density on a bond between two like atoms of a non-metal or metalloid to those atoms.", "Electrons between the atoms, as in an electride, count as an atom's unless the density has a maximum there.", "The remaining notes are on the crystal's structure and ground state.", "r²SCAN can give a metal moments that are too large, or that the real one lacks, and can choose the wrong order.", "r²SCAN's large moments on Mn made several metals' volumes over 5% too large in our tests."], "structure": {"cell": {"a": 8.76, "b": 5.132, "c": 8.561, "beta": 109.02}, "sites": [["Zr", "2a", 0, 0, 0], ["Nb", "2a", 0.1295, 0, 0.38], ["Nb", "2a", 0.5047, 0, 0.4866], ["Nb", "2a", 0.6368, 0, 0.8519], ["Mn", "2a", 0.0714, 0, 0.684], ["Mn", "2a", 0.3196, 0, 0.9311], ["Mn", "2a", 0.5652, 0, 0.1805], ["Mn", "2a", 0.8181, 0, 0.4321], ["Mn", "4b", 0.3097, 0.2494, 0.1845], ["Mn", "4b", 0.324, 0.2486, 0.678]], "relaxed_in": "r²SCAN", "starting_structure": "a calculated one from the Alexandria database"}, "values": {"mean_charges_e": {"Zr": 1.3, "Nb": 0.56, "Mn": -0.37}, "charges_of_unlike_sites_e": {"Nb1": 0.58, "Nb2": 0.62, "Nb3": 0.47, "Mn1": -0.33, "Mn2": -0.47, "Mn3": -0.36, "Mn4": -0.32, "Mn5": -0.39, "Mn6": -0.36}, "mean_basin_volumes_Å3": {"Zr": 14.7, "Nb": 17.0, "Mn": 14.5}}, "ground_state": {"method": "r²SCAN", "program": "our DFT code", "energy_above_hull_meV_per_atom": 28, "magnetic_order": "antiferromagnetic"}, "notes_on_the_results": {"notes": ["The remaining notes are on the crystal's structure and ground state.", "The crystal's relaxation began in space group R3m with 12 atoms in the primitive cell, and didn't keep that symmetry."]}, "run_times": {"this_property": ["Our DFT code, r²SCAN single point with Bader charges (24 atoms, 250 k-points, spin-polarised): 6.2 min on 16 vCPUs (Intel Xeon)."]}}